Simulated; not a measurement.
{"formula": "Bi2ZnMnO6", "space_group": "P4mm", "property": "magnetic ordering temperature, exchange couplings and magnons", "method": {"name": "r²SCAN+U (U = 1.7 eV on Mn) fit to collinear orders' energies, with a classical Monte Carlo", "program": "The DFT code and UppASD 6.0.2", "known_error": "On oxides and fluorides with a U it was mostly too low, and came within a quarter of the measured ordering temperature for 7 of 9 in our first test but only 1 of 11 in a second, where it gave 0.1 to 2 times the measured one, and it was far too high for a ferromagnetic iodide."}, "notes": ["The couplings are from the energies of collinear orders, with the relaxed crystal held. 18 runs were made, in cells of up to 40 atoms. The k-meshes have 18 to 48 points.", "The magnons are from linear spin-wave theory without anisotropy.", "The Curie–Weiss temperature is much rougher than an ordering temperature, and can have the wrong sign where couplings compete.", "A coupling's neighbours are the number of such pairs that an atom of its first site has, on average.", "With the same couplings, quantum spins S would have mean-field and Curie–Weiss temperatures (S + 1)/S times as large as these classical ones.", "With a U the couplings and magnons may still be too strong. Classical spins order too low, which can hide that in the temperature.", "The values leave out spin–orbit coupling.", "The remaining notes are on the crystal's structure and ground state.", "In our tests on oxides, the gap in r²SCAN with a U missed measured ones by 0.5 eV on average, and was about as often too wide as too narrow.", "r²SCAN+U can choose the wrong magnetic order, or give one to a crystal that really has none."], "caution": "Some of these results are doubtful; see the notes after them.", "structure": {"cell": {"a": 5.282, "c": 4.593}, "sites": [["Bi", "2c", 0.5, 0, 0], ["Zn", "1a", 0, 0, 0.4549], ["Mn", "1b", 0.5, 0.5, 0.4043], ["O", "1a", 0, 0, 0.8652], ["O", "1b", 0.5, 0.5, 0.7887], ["O", "4d", 0.259, 0.259, 0.2981]], "relaxed_in": "r²SCAN+U (U = 1.7 eV on Mn)", "starting_structure": "a calculated one from the Alexandria database"}, "values": {"neel_temperature_K": 9.9, "mean_field_temperature_K": 12, "curie_weiss_temperature_K": 4.8, "model_keeps_the_order": true, "magnon_bandwidth_meV": 3.1, "fastest_magnon_speed_km_per_s": 0.71, "mean_spins_with_what_they_induce_μB": {"Mn": 3.0}, "chief_couplings": [{"pair": "Mn–Mn", "distance_Å": 4.59, "neighbours": 2, "spins": "parallel", "J_meV": 0.64}, {"pair": "Mn–Mn", "distance_Å": 5.28, "neighbours": 4, "spins": "opposed", "J_meV": -0.06}, {"pair": "Mn–Mn", "distance_Å": 7.0, "neighbours": 8, "spins": "opposed", "J_meV": -0.09}, {"pair": "Mn–Mn", "distance_Å": 7.47, "neighbours": 4, "spins": "parallel", "J_meV": 0.13}, {"pair": "Mn–Mn", "distance_Å": 8.77, "neighbours": 8, "spins": "parallel", "J_meV": 0.05}]}, "ground_state": {"method": "r²SCAN+U", "program": "dft", "energy_above_hull_meV_per_atom": 98, "magnetic_order": "antiferromagnetic"}, "notes_on_the_results": {"notes": ["They are fitted to E = −Σ J e·e over pairs of unit vectors, so a positive J favours parallel spins. There are 6 couplings, out to 9.2 Å, which take in those of longer bonds. Of the couplings, 1 is too small to tell from none, and taken as none. The fit misses the energies by 0.04 meV per spin, where those energies span 2.4 meV per spin. So large a misfit could hide weak couplings that matter, so the results are rough.", "All of one atom's couplings add up to: Mn +3.16 meV. In such a sum each counts as positive where it favours this order. In the model, parallel spins lie 0.97 meV per spin above this order, with the structure held.", "In the model this order is stable against every small turn, so no spiral, canting or other order lies lower."]}, "run_times": {"this_property": ["r²SCAN+U single point, 12 runs (spin-polarised): from 25 s (20 atoms, 36 k-points) to 56 s (40 atoms, 18 k-points) on 4 vCPUs (Intel Xeon), summing to 7.5 min.", "r²SCAN+U single point, 6 runs (40 atoms, spin-polarised): from 8 s (3×3×3 k-mesh) to 25 s (24 k-points) on 16 vCPUs, summing to 96 s.", "UppASD, classical Heisenberg Monte Carlo temperature scan with the model's ground state and spin waves (2 spins and 26 couplings per cell, supercells of some thousands of spins): 25 s on 16 vCPUs (AMD EPYC).", "Together these used 62 vCPU-minutes."]}}